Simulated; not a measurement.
{"formula": "Na2HgMnCl6", "space_group": "P2_1/c", "property": "relaxed structure and formation energy", "method": {"name": "r²SCAN+U (U = 1.7 eV on Mn)", "program": "dft", "known_error": "On oxides and halides with a U in our tests, it missed measured formation enthalpies by 0.03 eV per atom and volumes by 1% on average. Its competing phases and elements may have used any of our builds. Put on one zero, their energies agreed within 0.13 meV per atom in nine of ten, but about one magnetic run in fifty ended in another state."}, "notes": ["A learned potential took the relaxation's first steps, and DFT finished it. No distortion of lower symmetry was looked for, except any that an order of spins or orbitals brings, so the crystal may be unstable against one.", "The values with spin–orbit coupling rest on a further run, with no atom moved and the spins started along c. All the others leave it out.", "The hull is built from a list of measured and predicted phases of these elements, in the same method. Most of those were relaxed by a learned potential and then loosely by DFT, which in a few left the potential's cell as it was.", "The energies of the metals with a U, and of O₂, F₂ and Cl₂, each have a shift that is fitted to measured formation enthalpies.", "A label such as Cl1 counts that element's sites, in the structure's order.", "The formation energy is relative to bcc Na, solid Hg, Mn's fitted energy and Cl₂'s fitted energy.", "Our list of phases has no other structure of this formula, so none was compared.", "Its gap is called direct or indirect in the zone of the magnetic cell, which is twice as large as the crystal's primitive cell and folds its bands.", "In our tests on five chlorides and bromides, the gap in r²SCAN with a U was up to 1.5 eV too narrow.", "r²SCAN+U can choose the wrong magnetic order, or give one to a crystal that really has none."], "structure": {"cell": {"a": 6.617, "b": 7.105, "c": 11.836, "beta": 123.63}, "sites": [["Na", "4e", 0.2163, 0.0913, 0.7492], ["Hg", "2a", 0, 0, 0], ["Mn", "2d", 0.5, 0, 0.5], ["Cl", "4e", 0.1224, 0.1798, 0.4327], ["Cl", "4e", 0.2549, 0.6923, 0.4297], ["Cl", "4e", 0.3976, 0.0475, 0.2597]], "relaxed_in": "r²SCAN+U (U = 1.7 eV on Mn)", "before_relaxation": {"source": "a calculated one from the Alexandria database", "space_group": "P2_1/c", "cell": {"a": 6.705, "b": 7.147, "c": 11.988, "beta": 123.88}, "sites": [["Na", "4e", 0.2194, 0.0886, 0.7502], ["Hg", "2a", 0, 0, 0], ["Mn", "2d", 0.5, 0, 0.5], ["Cl", "4e", 0.131, 0.1791, 0.4336], ["Cl", "4e", 0.2546, 0.6962, 0.4311], ["Cl", "4e", 0.3966, 0.0443, 0.2624]]}}, "values": {"formation_energy_eV_per_atom": -1.533, "energy_above_hull_meV_per_atom": 32, "band_gap_eV": 2.21, "gap_is_direct": true, "least_direct_gap_eV": 2.21, "density_g_per_cm3": 3.69, "volume_Å3_per_atom": 23.17, "magnetic_order": "antiferromagnetic", "kind_of_order_is_decided_in_this_method": true, "net_moment_μB_per_formula_unit": 0.0, "formation_energy_with_spin_orbit_eV_per_atom": -1.529, "band_gap_with_spin_orbit_eV": 2.2, "dimensions_of_bonding": 3, "is_polar": false, "nearest_neighbours_Å": {"Mn–Cl": 2.51, "Hg–Cl": 2.64, "Na–Cl": 2.79}, "neighbours": {"Na": "8 Cl (6 at 2.79 to 3.04 and 2 at 3.50 to 3.53 Å) [1 more Cl at 4.12 Å]", "Hg": "6 Cl (2 at 2.64, 2 at 2.68 and 2 at 2.74 Å) [HgCl₆ octahedron]", "Mn": "6 Cl (2 at 2.51, 2 at 2.56 and 2 at 2.57 Å) [MnCl₆ octahedron]", "Cl1": "1 Mn at 2.51 Å, 1 Hg at 2.68 Å and 3 Na (1 at 2.83, 1 at 3.04 and 1 at 3.50 Å)", "Cl2": "1 Mn at 2.57 Å, 1 Hg at 2.64 Å and 3 Na (1 at 2.84, 1 at 3.04 and 1 at 3.53 Å)", "Cl3": "1 Mn at 2.56 Å, 1 Hg at 2.74 Å and 2 Na at 2.79 and 2.81 Å"}, "shortest_distances_of_other_pairs_Å": {"Na–Hg": 3.81, "Na–Mn": 3.82}, "lowest_mixture_of_other_formulas": [{"formula": "Na2MnCl4", "space_group": "Cmmm", "share_of_atoms": 0.7, "formation_energy_eV_per_atom": -1.901, "structure_is_from": "Alexandria"}, {"formula": "HgCl2", "space_group": "Cmc2_1", "share_of_atoms": 0.3, "formation_energy_eV_per_atom": -0.782, "structure_is_by_analogy": true}], "energy_above_that_mixture_meV_per_atom": 32}, "notes_on_the_results": {"notes": ["Through its 8 Cl, Na shares faces with 1 Hg and 1 Mn, edges with 4 Na, 2 Hg and 2 Mn, and corners with 6 Na, 1 Hg and 1 Mn. Through its 6 Cl, Hg shares faces with 2 Na, edges with 4 Na, and corners with 2 Na and 6 Mn. Through its 6 Cl, Mn shares faces with 2 Na, edges with 4 Na, and corners with 2 Na and 6 Hg.", "The Na₂MnCl₄ in the mixture lies 8 meV per atom below a measured form, which is in space group Pbam (COD 2106200).", "The HgCl₂ in the mixture lies 2 meV per atom below a measured form, which is in space group Pnma (COD 9009212).", "Occupations of the d shells' natural orbitals, out of 1 for each spin, with U = 1.7 eV on Mn: Mn, majority 1.00 × 3, 0.99 × 2 and minority 0.10, 0.09, 0.03, 0.02 × 2."]}, "run_times": {"relaxation_and_ground_state": ["The learned potential PET-OMat, first guess at the structure, which DFT may not use (20 atoms): 9 s on 4 vCPUs (Intel Xeon).", "r²SCAN+U single point, 4 runs (20 atoms, spin-polarised): from 11 s (18 k-points, light settings) to 34 s (24 k-points) on 4 vCPUs, summing to 68 s.", "r²SCAN+U single point, 10 runs (spin-polarised): from 9 s (20 atoms, 18 k-points, light settings) to 88 s (40 atoms, 48 k-points) on 16 vCPUs, summing to 4.5 min.", "r²SCAN+U relaxation (20 atoms, 24 k-points, spin-polarised, 5 steps): 8 s on 16 vCPUs (AMD EPYC).", "r²SCAN+U single point with band energies, 3 runs (40 atoms, spin-polarised): from 14 s (8 k-points, bands at 12 k-points) to 3.2 min (48 k-points, bands at 101 k-points) on 16 vCPUs, summing to 3.9 min.", "r²SCAN+U+SOC single point with band energies (40 atoms, 8 k-points, bands at 12 k-points): 2.1 min on 16 vCPUs (Intel Xeon).", "Together these used 2.9 vCPU-hours."]}}